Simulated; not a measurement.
{"formula": "BaNd2ZnO5", "space_group": "I4/mcm", "property": "band gap", "method": {"name": "HSE06, without phonons or spin–orbit coupling", "program": "our DFT code"}, "notes": ["Real 4f levels can lie within the gap, and absorb light below it.", "Coordinates of k are in the reciprocal axes of the conventional cell.", "The remaining notes are on the crystal's structure and ground state.", "Nd is calculated as trivalent, with its 4f electrons held in the core, so their moment and levels are left out. Its PAW file is pslibrary's, regenerated with an added f projector that was set by agreement with VASP."], "structure": {"cell": {"a": 6.771, "c": 11.561}, "sites": [["Ba", "4a", 0, 0, 0.25], ["Nd", "8h", 0.1726, 0.6726, 0], ["Zn", "4b", 0, 0.5, 0.25], ["O", "4c", 0, 0, 0], ["O", "16l", 0.1442, 0.6442, 0.3687]], "relaxed_in": "r²SCAN", "starting_structure": "a measured one from the Crystallography Open Database"}, "values": {"band_gap_eV": 4.53, "gap_type": "indirect", "valence_top_at": "Γ", "conduction_bottom_at": "zone-boundary point k = (0, 0, 1)", "least_direct_gap_eV": 4.73, "least_direct_gap_at": "zone-boundary point k = (0, 0, 1)"}, "ground_state": {"method": "r²SCAN", "program": "our DFT code", "energy_above_hull_meV_per_atom": 0, "band_gap_eV": 3.5, "magnetic_order_without_4f_moments": "none"}, "notes_on_the_results": {"on_the_method": {"known_error": "In our tests on crystals other than halides to which it gave 4 to 6 eV, HSE06 missed 14 measured band gaps by 0.4 eV on average, nearly always too narrow, and 28 edges of absorption by as much, either way."}}, "run_times": {"this_property": ["Our DFT code, HSE06 single point with band energies (18 atoms, 3×3×3 k-mesh, bands at 5 k-points): 66 s on 16 vCPUs (AMD EPYC)."]}}